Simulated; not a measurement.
{"formula": "AgFe(SO4)2", "space_group": "C2/m", "property": "surface energy and band edges", "of": {"face": "(0 0 1)", "termination": "half a plane of Ag, with O at 0.75 Å beneath it as cut"}, "method": {"name": "r²SCAN+U (U = 2.5 eV on Fe) on a slab, with HSE06 for the band edges that are marked so", "program": "dft", "known_error": "Magnets with a gap are untested, and on ten faces of other crystals ionisation energies were on average 0.8 eV too low in r²SCAN and 0.4 eV off in HSE06, and up to 1.7 and 1.1 too low. No slab in those tests had a U."}, "notes": ["The slab was started in the crystal's magnetic order, and no other was tried at the face.", "The moments are sizes, for each element's outermost atoms, however deep those lie. Each is within a sphere whose radius is about 0.4 of its atom's shortest bond, so a change in that bond at the face changes the value by that alone.", "The cut leaves half of one plane on each side, and a face that ends in a whole plane can have very different values.", "The cut breaks 14.2 Ag–O (2.40 to 2.62 Å) bonds per nm², for the two new faces together.", "With a U, the d or f electrons at a face may have several states, and no other was sought.", "The slab is bare and stoichiometric. A learned potential (PET-OMat) chose its cut and starting positions, from which r²SCAN+U relaxed it, with its middle held. A reconstruction may have been missed.", "The remaining notes are on the crystal's structure and ground state.", "In our tests on oxides, the gap in r²SCAN with a U missed measured ones by 0.5 eV on average, and was about as often too wide as too narrow.", "r²SCAN+U can choose the wrong magnetic order, or give one to a crystal that really has none."], "structure": {"cell": {"a": 8.086, "b": 5.21, "c": 7.273, "beta": 90.46}, "sites": [["Ag", "2a", 0, 0, 0], ["Fe", "2c", 0, 0, 0.5], ["S", "4i", 0.3564, 0, 0.7182], ["O", "4i", 0.2369, 0, 0.563], ["O", "4i", 0.2809, 0, 0.8975], ["O", "8j", 0.0358, 0.2681, 0.302]], "relaxed_in": "r²SCAN+U (U = 2.5 eV on Fe)", "starting_structure": "a calculated one from the Materials Project", "slab": {"atoms": 144, "thickness_A": 21.8, "surface_cell": {"a": 9.62, "b": 9.62, "gamma": 65.6}}}, "values": {"surface_energy_J_per_m2": 0.35, "ionisation_energy_eV": 5.91, "electron_affinity_eV": 4.53, "ionisation_energy_hse06_eV": 6.85, "electron_affinity_hse06_eV": 4.26, "gap_at_face_eV": 1.39, "tensile_surface_stress_averaged_over_directions_N_per_m": -0.2, "outer_atoms_move_out_from_slab_middle_A": {"Ag": -0.25}, "moment_within_spheres_of_topmost_atoms_μB": {"Fe": 4.02}, "their_moment_within_spheres_in_the_crystal_μB": {"Fe": 4.03}}, "ground_state": {"method": "r²SCAN+U", "program": "dft", "energy_above_hull_meV_per_atom": 1, "magnetic_order": "antiferromagnetic"}, "run_times": {"this_property": ["The learned potential PET-OMat, first guess at the structure, which DFT may not use (24 atoms): 11 s on 4 vCPUs (AMD EPYC).", "The learned potential PET-OMat, screening and relaxations of candidate slabs, 4 runs: from 4.8 min (at most 96 atoms, 1 face) to 14 min (at most 200 atoms, 3 faces) on 16 vCPUs (AMD EPYC), summing to 38 min.", "r²SCAN+U relaxation in a fixed cell, 6 runs (spin-polarised, cell with vacuum): from 2.1 min (48 atoms, 12 k-points, 8 steps) to 3.8 min (96 atoms, 4 k-points, 10 steps) on 16 vCPUs (AMD EPYC), summing to 18 min.", "r²SCAN+U single point, 12 runs (spin-polarised): from 9 s (24 atoms, 36 k-points) to 2.3 min (144 atoms, 9 k-points, cell with vacuum) on 16 vCPUs (AMD EPYC), summing to 12 min.", "r²SCAN+U single point with band energies, 4 runs (spin-polarised): from 6 s (24 atoms, 30 k-points, bands at 1 k-point) to 6.8 min (144 atoms, 4 k-points, bands at 14 k-points, cell with vacuum) on 16 vCPUs (AMD EPYC), summing to 15 min.", "HSE06 single point with band energies (24 atoms, 30 k-points, bands at 4 k-points, spin-polarised): 43 s on 16 vCPUs (AMD EPYC).", "HSE06 single point, 3 runs (spin-polarised, cell with vacuum): from 3.5 min (96 atoms, 2 k-points) to 5.5 min (96 atoms, 4 k-points) on 16 vCPUs (AMD EPYC), summing to 13 min.", "Together these used 26 vCPU-hours.", "These runs were for 3 cuts of its faces together."]}}